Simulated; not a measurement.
{"material": "ZrO2 with Al on 6.25% of the cation sites and compensating vacancies on 1.56% of the O sites, with the dopants filling adjacent cation planes in turn, normal to the polar phase's c axis, stress-free", "series": ["ZrO2 with 2 Al on cation sites and 1 anion vacancy, in a cell of 32 formula units, stress-free: the dopants' arrangement changes", "ZrO2 with 2 X on cation sites and 1 anion vacancy, in a cell of 32 formula units, with the dopants filling adjacent cation planes in turn, normal to the polar phase's c axis, stress-free: the element X changes", "ZrO2 with 2n Al on cation sites and n anion vacancies, in a cell of 32 formula units, with the dopants filling adjacent cation planes in turn, normal to the polar phase's c axis, stress-free: the number n changes"], "method": "Plane-wave PAW DFT in our DFT code, with static nuclei, in a neutral periodic cell of 32 formula units, Zr30Al2O63. Structures were searched with the learned potential PET-MAD, which also proposed the steps, and relaxed on r²SCAN+rVV10's forces at the k-point (¼, ¼, ¼). Values in r²SCAN, PBEsol and LDA are each relaxed again in that functional, on its own lattice, and HSE06's are single points on the r²SCAN+rVV10 structures. Energies, gaps and charges are taken on four k-points that include Γ, after a search for lower electronic states, which also tries spin in the main method, and in the others if the gap is narrow. A gap is between the last filled and the first empty level there, a defect's included. The smooth cutoff is centred at 570 eV, or 510 eV in HSE06. The cell's edges are free and its angles held, but for the monoclinic phase's own. The polar phase's long axis is a, its polar and spacer layers alternate along b, and its polar axis is c. Space groups are those of the pure oxides. Each phase was tested for a plateau by relaxing its atoms further, towards 0.001 eV/Å, and then its cell if they moved, and any fall of over 0.5 meV per formula unit was kept. Coordinations are Hoppe's effective ones, with their weighted bond lengths. PET-MAD tried each compensating vacancy or guest anion on each site in turn, separately in each stress-free phase. The search for the tetragonal phase leans against forms in which Hf and Zr lose their eighth bond, and of two searches for a sevenfold phase, one that keeps it whole is preferred to one that half collapses. Two cells' levels are lined up by the mean electrostatic potential at their O atoms. There is no vibrational, surface or interface energy.", "known_errors": ["The checks against measurements give mean differences, for r²SCAN+rVV10 unless another method is named. Our marks were set beforehand. A value's is in brackets, and changes between compositions or stresses have to be within 50% of their size, with 80% going the right way.", "The polar phase's lattice constants, against measured ones of HfO2 with Ce, Y or Zr and of ZrO2: 0.6% off on 16 values (mark 1%). This met our marks.", "The HSE06 gap, against a film of Hf0.5Zr0.5O2: 6% too high on 1 value (mark 10%). This met our marks.", "The tetragonal phase's energy over the monoclinic's at 0 K, against the heats of that change in hot HfO2 and ZrO2: 28% too high on 2 values (mark 30%); the change is 98% off. This missed our marks.", "Whether the dopants with which one lab found a high remanent polarisation (Y, La, Sr, Ba, Nd, Sm and Er) favour polar over monoclinic HfO2, at 6.25%, more than those with a low one (Al, Ga, In, Mg, Co and Ni): 42 of 42 pairs go the right way. This met our marks. The order within either group wasn't tested.", "Which way HfO2's phases move with more Y, Sr, Ba, Mg or Ce, against experiment: 5 of 6 go the right way. This met our marks. The wrong one is Mg's.", "Other dopants weren't checked, nor the effects of vacancies or strain.", "VASP's r²SCAN+rVV10 differs by 6% on 23 energies (of 36 meV per formula unit on average).", "In undoped crystals, on 33 energies (of 47 meV per formula unit on average), the differences from the RPA are 6% for r²SCAN+rVV10, 33% for r²SCAN, 13% for PBEsol, 35% for LDA and 50% for HSE06.", "A doped cell's stress-free phases are searched twice, the second time harder. So a lower form may remain.", "Another quasi-random arrangement of the dopants changed 84 energies between phases by 24% on average, and 28 meV per formula unit at most."], "energy_over_the_polar_phase_meV_per_formula_unit": {"monoclinic (P2₁/c)": {"r²SCAN+rVV10": -24.3, "r²SCAN": -40.0, "PBEsol": -42.6, "LDA": -29.2, "HSE06": -53.9, "methods_agree_on_the_sign": "yes"}, "antipolar orthorhombic (Pbca)": {"r²SCAN+rVV10": 1.9, "r²SCAN": 8.1, "PBEsol": 1.9, "LDA": -1.6, "HSE06": 11.6, "methods_agree_on_the_sign": "too close to tell"}, "tetragonal (P4₂/nmc)": {"r²SCAN+rVV10": 3.7, "r²SCAN": 8.3, "PBEsol": 5.7, "LDA": -8.9, "HSE06": 11.5, "methods_agree_on_the_sign": "no"}}, "lowest_of_these": {"r²SCAN+rVV10": "monoclinic", "r²SCAN": "monoclinic", "PBEsol": "monoclinic", "LDA": "monoclinic", "HSE06": "monoclinic"}, "changes": {"from": "ZrO2 with Al on 6.25% of the cation sites and compensating vacancies on 1.56% of the O sites, stress-free", "the polar phase's own energy, in meV per formula unit": {"r²SCAN+rVV10": -12.6, "r²SCAN": -13.3, "PBEsol": -12.3, "LDA": -12.3, "HSE06": -14.5, "methods_agree_on_the_sign": "yes"}, "the monoclinic (P2₁/c) phase's energy over the polar phase's, in meV per formula unit": {"r²SCAN+rVV10": 2.7, "r²SCAN": 3.3, "PBEsol": 2.7, "LDA": 1.5, "HSE06": 4.3, "methods_agree_on_the_sign": "too close to tell"}, "the antipolar orthorhombic (Pbca) phase's energy over the polar phase's, in meV per formula unit": {"r²SCAN+rVV10": -6.5, "r²SCAN": -4.9, "PBEsol": -6.0, "LDA": -7.6, "HSE06": -4.1, "methods_agree_on_the_sign": "yes"}, "the tetragonal (P4₂/nmc) phase's energy over the polar phase's, in meV per formula unit": {"r²SCAN+rVV10": 5.6, "r²SCAN": 6.6, "PBEsol": 5.7, "LDA": 5.1, "HSE06": 7.7, "methods_agree_on_the_sign": "yes"}, "the polar phase's gap, in eV": {"r²SCAN+rVV10": 0.3, "r²SCAN": 0.3, "PBEsol": 0.25, "LDA": 0.25, "HSE06": 0.32, "methods_agree_on_the_sign": "yes"}, "the polar phase's last filled and first empty levels, in eV": {"HSE06": [-0.04, 0.29]}}, "phases": {"polar orthorhombic (Pca2₁)": {"search": "PET-MAD relaxed 91 starts, of which 89 kept this phase, and r²SCAN+rVV10 refined 2.", "r²SCAN+rVV10": {"a_b_c_A": [5.259, 5.049, 5.072], "volume_per_cation_site_A3": 33.66, "by_element": {"Al": {"coordination": 4.7, "bond_A": 1.878, "bader_charge_e": 2.58}, "Zr": {"coordination": 6.6, "bond_A": 2.14, "bader_charge_e": 2.69}, "O": {"coordination": 3.2, "bond_A": 2.118, "bader_charge_e": -1.36}}, "mean_anion_shifts_from_fluorite_A": {"tetragonal_along_a": 0.359, "polar_along_c": 0.251, "antipolar_along_c": 0.247}, "rms_shift_from_the_pure_phase_A": 0.14}, "r²SCAN": {"a_b_c_A": [5.279, 5.059, 5.085]}, "PBEsol": {"a_b_c_A": [5.243, 5.039, 5.06]}, "LDA": {"a_b_c_A": [5.196, 5.005, 5.021]}, "gap_eV": {"r²SCAN+rVV10": 4.34, "r²SCAN": 4.36, "PBEsol": 3.84, "LDA": 3.85, "HSE06": 5.48}, "lowest_sites_found": [{"what": "anion vacancy", "bonded_sites": ["Al", "Al", "Zr"], "nearest_dopant_A": 2.0}]}, "monoclinic (P2₁/c)": {"search": "PET-MAD relaxed 91 starts, of which 91 kept this phase, and r²SCAN+rVV10 refined 4.", "r²SCAN+rVV10": {"a_b_c_A": [5.313, 5.127, 5.186], "angles_deg": [90.0, 90.0, 99.5], "volume_per_cation_site_A3": 34.83, "by_element": {"Al": {"coordination": 4.3, "bond_A": 1.879, "bader_charge_e": 2.58}, "Zr": {"coordination": 6.6, "bond_A": 2.134, "bader_charge_e": 2.68}, "O": {"coordination": 3.3, "bond_A": 2.118, "bader_charge_e": -1.36}}}, "r²SCAN": {"a_b_c_A": [5.341, 5.146, 5.186], "angles_deg": [90.0, 90.0, 99.6]}, "PBEsol": {"a_b_c_A": [5.296, 5.117, 5.18], "angles_deg": [90.0, 90.0, 99.8]}, "LDA": {"a_b_c_A": [5.24, 5.074, 5.146], "angles_deg": [90.0, 90.0, 99.6]}, "gap_eV": {"r²SCAN+rVV10": 4.16, "r²SCAN": 4.23, "PBEsol": 3.6, "LDA": 3.54, "HSE06": 5.25}, "last_filled_and_first_empty_levels'_shifts_from_the_polar_phase_eV": {"HSE06": [0.04, -0.18]}, "lowest_sites_found": [{"what": "anion vacancy", "bonded_sites": ["Al", "Al", "Zr"], "nearest_dopant_A": 2.1}]}, "antipolar orthorhombic (Pbca)": {"search": "PET-MAD relaxed 91 starts, of which 91 kept this phase, and r²SCAN+rVV10 refined 2.", "r²SCAN+rVV10": {"a_b_c_A": [5.228, 5.019, 5.066], "volume_per_cation_site_A3": 33.23, "by_element": {"Al": {"coordination": 5.3, "bond_A": 1.941, "bader_charge_e": 2.59}, "Zr": {"coordination": 6.8, "bond_A": 2.145, "bader_charge_e": 2.69}, "O": {"coordination": 3.4, "bond_A": 2.128, "bader_charge_e": -1.36}}}, "r²SCAN": {"a_b_c_A": [5.237, 5.032, 5.08]}, "PBEsol": {"a_b_c_A": [5.217, 5.009, 5.055]}, "LDA": {"a_b_c_A": [5.179, 4.973, 5.015]}, "gap_eV": {"r²SCAN+rVV10": 4.25, "r²SCAN": 4.24, "PBEsol": 3.73, "LDA": 3.75, "HSE06": 5.37}, "last_filled_and_first_empty_levels'_shifts_from_the_polar_phase_eV": {"HSE06": [-0.06, -0.17]}, "lowest_sites_found": [{"what": "anion vacancy", "bonded_sites": ["Al", "Al", "Zr"], "nearest_dopant_A": 2.0}]}, "tetragonal (P4₂/nmc)": {"search": "PET-MAD relaxed 107 starts, of which 107 kept this phase, and r²SCAN+rVV10 refined 18.", "r²SCAN+rVV10": {"a_b_c_A": [5.184, 5.069, 5.063], "volume_per_cation_site_A3": 33.26, "by_element": {"Al": {"coordination": 4.0, "bond_A": 1.813, "bader_charge_e": 2.59}, "Zr": {"coordination": 6.5, "bond_A": 2.146, "bader_charge_e": 2.69}, "O": {"coordination": 3.1, "bond_A": 2.118, "bader_charge_e": -1.36}}, "rms_shift_from_the_pure_phase_A": 0.17, "share_of_Hf_and_Zr_with_eight_bonds_of_those_that_vacancies_allow": 0.95}, "r²SCAN": {"a_b_c_A": [5.21, 5.078, 5.076]}, "PBEsol": {"a_b_c_A": [5.163, 5.058, 5.052]}, "LDA": {"a_b_c_A": [5.095, 5.023, 5.013]}, "gap_eV": {"r²SCAN+rVV10": 4.33, "r²SCAN": 4.33, "PBEsol": 3.9, "LDA": 3.92, "HSE06": 5.45}, "last_filled_and_first_empty_levels'_shifts_from_the_polar_phase_eV": {"HSE06": [-0.07, -0.09]}, "lowest_sites_found": [{"what": "anion vacancy", "bonded_sites": ["Zr", "Zr", "Zr", "Zr"], "nearest_dopant_A": 5.5}]}, "non-polar orthorhombic (Pbcn)": {"search": "PET-MAD relaxed 155 starts, of which 20 kept this phase, and r²SCAN+rVV10 refined 2.", "not_found": "In r²SCAN+rVV10 it relaxed to a structure nearer to the polar phase. It ended 0.14 Å rms from the pure polar phase, with 0 atoms over 0.7 Å from its sites, and 12% of the way to the tetragonal phase. That end lies at +0.0 meV per formula unit from the polar phase."}}, "r²SCAN+rVV10_structure_of_the_polar_phase": {"cell_A": [[10.517, 0.0, 0.0], [0.0, 10.098, 0.0], [0.0, 0.0, 10.143]], "fractional_positions": {"Al": "0.0525 0.0280 0.0315; 0.7394 0.7449 0.0038", "Zr": "0.0125 0.0085 0.4963; 0.9879 0.2391 0.2454; 0.9807 0.2392 0.7500; 0.0115 0.5127 0.0022; 0.0135 0.5052 0.4979; 0.9824 0.7429 0.2445; 0.9844 0.7386 0.7429; 0.2417 0.0042 0.2570; 0.2250 0.0077 0.7561; 0.2666 0.2471 0.0006; 0.2643 0.2413 0.5017; 0.2351 0.5088 0.2487; 0.2318 0.5070 0.7489; 0.2598 0.7447 0.9975; 0.2645 0.7400 0.4993; 0.5162 0.0056 0.0007; 0.5154 0.0097 0.4970; 0.4904 0.2429 0.2507; 0.4831 0.2402 0.7482; 0.5133 0.5095 0.9981; 0.5170 0.5069 0.5000; 0.4865 0.7396 0.2480; 0.4817 0.7418 0.7493; 0.7439 0.9972 0.2398; 0.7313 0.0068 0.7495; 0.7676 0.2397 0.9968; 0.7653 0.2405 0.4949; 0.7381 0.5075 0.2462; 0.7347 0.5099 0.7565; 0.7621 0.7422 0.5002", "O": "0.1491 0.1401 0.1323; 0.1164 0.1443 0.3791; 0.1331 0.1426 0.6312; 0.1044 0.1437 0.8894; 0.0737 0.4032 0.1710; 0.1829 0.4094 0.4274; 0.0677 0.4066 0.6746; 0.1815 0.4110 0.9269; 0.1341 0.6458 0.1244; 0.1138 0.6432 0.3736; 0.1311 0.6438 0.6238; 0.1084 0.6441 0.8734; 0.0675 0.9131 0.1787; 0.1815 0.9078 0.4307; 0.0610 0.9081 0.6761; 0.1479 0.9052 0.9333; 0.3943 0.1086 0.1271; 0.3672 0.1084 0.3770; 0.3825 0.1043 0.6260; 0.3570 0.1068 0.8774; 0.3224 0.3436 0.1792; 0.4334 0.3395 0.4310; 0.3172 0.3415 0.6786; 0.4326 0.3416 0.9263; 0.3839 0.6085 0.1238; 0.3661 0.6056 0.3746; 0.3835 0.6071 0.6244; 0.3585 0.6089 0.8752; 0.3184 0.8423 0.1736; 0.4292 0.8430 0.4244; 0.3093 0.8404 0.6823; 0.4219 0.8469 0.9245; 0.6462 0.1367 0.1238; 0.6178 0.1410 0.3730; 0.6328 0.1439 0.6239; 0.6080 0.1386 0.8758; 0.5703 0.4101 0.1759; 0.6812 0.4071 0.4247; 0.5685 0.4103 0.6812; 0.6823 0.4100 0.9291; 0.6396 0.6472 0.1176; 0.6151 0.6420 0.3727; 0.6356 0.6422 0.6255; 0.6065 0.6420 0.8742; 0.5695 0.9060 0.1767; 0.6821 0.9052 0.4195; 0.5651 0.9058 0.6719; 0.6852 0.8968 0.9257; 0.9068 0.1047 0.1046; 0.8665 0.1047 0.3644; 0.8831 0.1075 0.6171; 0.8521 0.1178 0.8616; 0.8200 0.3342 0.1771; 0.9323 0.3404 0.4224; 0.8156 0.3450 0.6715; 0.9239 0.3598 0.9147; 0.8900 0.5916 0.1380; 0.8627 0.6079 0.3813; 0.8850 0.6036 0.6327; 0.8564 0.6595 0.8928; 0.8203 0.8346 0.1472; 0.9274 0.8448 0.4180; 0.8200 0.8442 0.6754"}}, "run_times": ["one phase's search with PET-MAD, and its r²SCAN+rVV10 relaxations in our DFT code, 10 runs (95 atoms): 301 to 2,267 s each on 8 vCPUs (AMD EPYC 9755, Intel Xeon).", "tighter r²SCAN+rVV10 relaxations of the phases in our DFT code, 4 runs (95 atoms): 47 to 66 s each on 8 vCPUs (AMD EPYC 9755).", "r²SCAN+rVV10 single points in our DFT code, with a search for lower electronic states and Bader charges (95 atoms): 1,917 s on 8 vCPUs (Intel Xeon 6975P-C).", "the phases, bands and saddle relaxed again in r²SCAN, in our DFT code, with steps from PET-MAD (95 atoms): 1,005 s on 8 vCPUs (AMD EPYC 9755).", "tighter r²SCAN relaxations of the phases in our DFT code (95 atoms): 174 s on 8 vCPUs (AMD EPYC 9755).", "r²SCAN single points in our DFT code, with a search for lower electronic states (95 atoms): 621 s on 8 vCPUs (AMD EPYC 9755).", "the phases, bands and saddle relaxed again in PBEsol, in our DFT code, with steps from PET-MAD (95 atoms): 769 s on 8 vCPUs (AMD EPYC 9755).", "tighter PBEsol relaxations of the phases in our DFT code (95 atoms): 118 s on 8 vCPUs (AMD EPYC 9755).", "PBEsol single points in our DFT code, with a search for lower electronic states (95 atoms): 129 s on 8 vCPUs (AMD EPYC 9755).", "the phases, bands and saddle relaxed again in LDA, in our DFT code, with steps from PET-MAD (95 atoms): 1,109 s on 8 vCPUs (AMD EPYC 9755).", "tighter LDA relaxations of the phases in our DFT code (95 atoms): 120 s on 8 vCPUs (AMD EPYC 9755).", "LDA single points in our DFT code, with a search for lower electronic states (95 atoms): 204 s on 8 vCPUs (AMD EPYC 9845).", "HSE06 single points in our DFT code, with a search for lower electronic states, 2 runs (95 atoms): 12 to 50 s each on one H100."]}